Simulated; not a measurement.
{"formula": "NiRh2", "space_group": "Immm", "property": "magnetocrystalline anisotropy and orbital moments", "method": {"name": "r²SCAN with spin–orbit coupling, in the projected form, by second variation, summed by tetrahedra", "program": "dft", "known_error": "On 20 ferromagnetic metals in our tests, given their measured structures and orders, it had the measured easy direction for 16 and the anisotropy constant within a factor of two for 10, but another order can reverse its sign. r²SCAN has no unique form for spins that can tilt. On 60 random magnets with small cells, in the DFT code but with smearing, older PAW data and coarser k-meshes, the spin–orbit part in its multicollinear form, which we trust less, differed from the projected form's by a median of 21%, and had the other sign for 6. In the projected form, second variation came within 10% of self-consistent runs for 56 of the 58 of those that had both."}, "notes": ["The anisotropy field is 2K/M, the magnetic hardness is √(K/μ₀M²), and the bound on the energy product is for a coercivity as large as that field.", "The anisotropy is for 0 K, and includes the dipolar energy. We haven't tested the orbital moments against measurements.", "The remaining notes are on the crystal's structure and ground state.", "r²SCAN can give a metal moments that are too large, or that the real one lacks, and can choose the wrong order."], "structure": {"cell": {"a": 2.654, "b": 3.685, "c": 7.88}, "sites": [["Ni", "2a", 0, 0, 0], ["Rh", "4i", 0, 0, 0.3353]], "relaxed_in": "r²SCAN", "starting_structure": "a calculated one, made by putting other elements into a structure from the Materials Project or the Crystallography Open Database and relaxing it with the learned potential PET-OMat"}, "values": {"anisotropy_constant_MJ_per_m3": 2.21, "anisotropy_energy_meV_per_magnetic_atom": 0.18, "easy_axis": "c", "hard_axis": "a", "direction_is_clear_of_the_k_point_error": true, "anisotropy_field_T": 11, "magnetic_hardness_parameter": 3.19, "bound_on_the_energy_product_kJ_per_m3": 54, "spin_magnetisation_T": 0.52, "orbital_moments_μB": {"spins along c": {"Ni": 0.061, "Rh": 0.015}, "spins along b": {"Ni": 0.058, "Rh": 0.026}}}, "ground_state": {"method": "r²SCAN", "program": "dft", "energy_above_hull_meV_per_atom": 41, "magnetic_order": "ferromagnetic"}, "notes_on_the_results": {"notes": ["Spin–orbit coupling is added to the collinear state by second variation. In r²SCAN the spin moments within atomic spheres are Ni 0.83, Rh 0.49 μB. The magnetic atoms are taken to be those of Ni and Rh.", "The easiest direction is c. Spins along b cost 0.177 meV per magnetic atom more, and along a, the hardest, 0.299. The barrier between the first two is K = 2.21 MJ/m³, to within about 0.24 from the k-points and how they are summed.", "In meV per magnetic atom, the energy along b less that along c is made of +0.138 from spin–orbit coupling in second variation with smearing, +0.039 from removing the smearing and +0.000 from the dipolar fields between the atoms (without a sample's shape). Half the change in each element's spin–orbit energy is Ni +0.031, Rh +0.091. That splits what two elements cause together equally between them, and would add up to the first part if second order were exact.", "Orbital moments are means over a site's atoms, projected on orthogonalised (Löwdin) atomic orbitals, in second variation, and positive where parallel to the atom's spin.", "The dipolar part is summed over the spin density of the run without spin–orbit coupling. It leaves out each atom's field on itself, taking an atom to be all the points that lie nearest to it.", "In its projected form, r²SCAN sees the spin density only along the direction that is being tested, so a tilt of the spins away from that direction has no exchange field.", "The finest k-mesh has 27,648 points. The directions' energies are summed on it by tetrahedra, which have no smearing but converge more slowly with the k-mesh. The density, the spin and orbital moments and the elements' shares have a Gaussian smearing of 0.1 eV. The PAW data and the cutoff, of 528 eV, are the defaults of the DFT code."]}, "run_times": {"this_property": ["r²SCAN single point (3 atoms, 1,024 k-points, spin-polarised): 47 s on 4 vCPUs (Intel Xeon).", "NumPy and SciPy, dipolar sum over the spin density: 3 s on 4 vCPUs (Intel Xeon).", "r²SCAN single point with force-theorem magnetic anisotropy, continued from the converged state, 2 runs (3 atoms, 1,024 k-points, spin-polarised): 7.4 min (8,192-point k-mesh for the non-self-consistent bands) and 20 min (27,648-point k-mesh for the non-self-consistent bands) on 4 vCPUs (Intel Xeon).", "Together these used 1.9 vCPU-hours."]}}